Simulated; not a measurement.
{"formula": "Mg4TiTa3N8", "space_group": "R-3m", "property": "Bader charges", "method": {"name": "r²SCAN, with Bader's analysis of the density", "program": "our DFT code", "known_error": "In our tests on over 100 crystals, our DFT code's and VASP's mean charges of an element differed by 0.01 e in the median, and by about 0.3 e at most, in perchlorates, where our DFT code's match a calculation with all the electrons."}, "notes": ["A Bader charge is not an oxidation state: in a salt it's usually smaller, and in an alloy it also counts how the atoms share the space.", "Our own script averages the atoms' charges, and gives any maximum of the density on a bond between two like atoms of a non-metal or metalloid to those atoms.", "Electrons between the atoms, as in an electride, count as an atom's unless the density has a maximum there.", "The values leave out spin–orbit coupling."], "structure": {"cell": {"a": 6.082, "c": 15.349}, "sites": [["Mg", "3a", 0, 0, 0], ["Mg", "9e", 0.5, 0, 0], ["Ti", "3b", 0, 0, 0.5], ["Ta", "9d", 0.5, 0, 0.5], ["N", "6c", 0, 0, 0.2479], ["N", "18h", 0.1666, 0.8334, 0.0871]], "relaxed_in": "r²SCAN", "starting_structure": "a calculated one from the Alexandria database"}, "values": {"mean_charges_e": {"Mg": 1.73, "Ti": 1.92, "Ta": 2.33, "N": -1.98}, "mean_basin_volumes_Å3": {"Mg": 4.6, "Ti": 7.8, "Ta": 10.1, "N": 13.4}}, "ground_state": {"method": "r²SCAN", "program": "our DFT code", "energy_above_hull_meV_per_atom": 62, "magnetic_order": "none"}, "run_times": {"this_property": ["Our DFT code, r²SCAN single point with Bader charges (16 atoms, 11×11×11 k-mesh): 18 s on 16 vCPUs (AMD EPYC)."]}}